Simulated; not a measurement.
{"formula": "NaBS2O8", "space_group": "P2/c", "property": "point defect", "of": {"defect": "interstitial H"}, "method": {"name": "r²SCAN supercell at one k-point, searched from several starting structures in PBEsol, corrected for its size, and set against HSE06's band edges", "program": "VASP 6.6.1, with our DFT code for the band edges and the permittivity, and pydefect 0.10.1 for the correction", "known_error": "Hydrogen's levels were 0.07 eV from measured ones on average in eight semiconductors, though in wide gaps it came out deep where a shallow state is also seen; formation energies were 0.5 eV off for Schottky and Frenkel pairs, nearly all in halides, and a like calculation of neutral oxygen vacancies was 0.8 eV off."}, "notes": ["Charges from +1 to −1 were calculated, in a supercell of 96 atoms whose images lie 11.0 Å apart. There, at one mean-value k-point, away from Γ, VASP relaxed eleven defect structures with PBEsol, and then, with r²SCAN, the best at each charge that the defect held. A relaxation stops, often at its first step in the second functional, once it is predicted to gain under 4 meV more in the first or 8 meV in the second, and that gain is counted. One that runs out of steps may have up to 50 meV left. The size correction (after Kumagai and Oba) uses a static permittivity of 3.4 to 5.9 by axis.", "Only its likeliest places were calculated, so a lower one may have been missed. Only the nearest neighbours are listed, so longer bonds may be left out. HSE06 often makes so wide a gap too narrow, by a few tenths of an eV or, in the widest, by over 2 eV, so levels may lie further from one edge or both than is given, and one just inside the true gap may be missed. The edges' error also passes into the formation energies of charged states, and of those with a shallow or localised carrier.", "The remaining notes are on the crystal's structure and ground state.", "The gap in r²SCAN is typically 20 to 30% too narrow, by our tests."], "structure": {"cell": {"a": 5.513, "b": 7.535, "c": 7.77, "beta": 108.78}, "sites": [["Na", "2e", 0, 0.066, 0.25], ["B", "2f", 0.5, 0.5457, 0.25], ["S", "4g", 0.3685, 0.2746, 0.0051], ["O", "4g", 0.1628, 0.1535, 0.9927], ["O", "4g", 0.3224, 0.4422, 0.1038], ["O", "4g", 0.3257, 0.3406, 0.8111], ["O", "4g", 0.3747, 0.2121, 0.4131]], "relaxed_in": "r²SCAN", "starting_structure": "a calculated one from the Materials Project"}, "values": {"host_band_gap_eV": 8.24, "stable_charges": [1, -1], "transition_levels": [{"charges": "+1/-1", "above_valence_band_eV": 4.72, "below_conduction_band_eV": 3.52}], "formation_energy_with_fermi_level_at_valence_band_top_eV": {"+1": -2.03, "0": 2.94, "-1": 7.41}, "formation_energy_with_fermi_level_in_mid_gap_eV": 2.09, "growth_for_these_energies": {"favours_the_defect": "most", "chemical_potentials_from_elements_at_0_K_eV": {"H": -0.81}, "in_equilibrium_with": ["elemental S", "solid HBO₂ from the Materials Project", "solid Na₂(H₂SO₄)(HSO₄)₂ from the Materials Project"]}, "capture_of_a_carrier": {"charge_before": -1, "captures": "hole", "zero_phonon_line_eV": 4.46, "relaxation_energy_eV": 2.71, "mean_phonon_energy_meV": null, "huang_rhys_factor": null, "classical_barrier_to_nonradiative_capture_eV": null, "emission_peak_if_radiative_eV": 1.76, "emission_width_at_300_K_eV": 0.99}}, "ground_state": {"method": "r²SCAN", "program": "our DFT code", "energy_above_hull_meV_per_atom": 0, "magnetic_order": "none"}, "notes_on_the_results": {"notes": ["Aligned by the mean electrostatic potential, HSE06's valence-band top lies 0.87 eV below r²SCAN's, and its conduction-band bottom 0.36 eV above r²SCAN's, whose gap is 7.01 eV with the supercell's settings. Unless it is said below, a deep level stays put while those edges move, so its depth changes by that edge's shift.", "The level (+1/−1) takes more than one electron at once (negative U), and there the charge 0 lies 0.25 eV higher.", "At a charge of +1, it has 1 O at 1.05 Å. At a charge of −1, it has 1 S at 1.37 Å.", "From H₂ gas at 1000 K and 1 bar, whatever else that would form, H⁺ costs −2.12 eV with the Fermi level at the valence-band top.", "At a charge of −1 the defect can capture a hole from the valence-band top, which frees 4.46 eV. The atoms then rearrange, by 8.3 amu^½ Å in mass-weighted distance, and give 2.71 eV to phonons, so the emission peaks at 1.76 eV. Of that relaxation, 0.40 eV is the correction for the cell's size, mostly for the ions' polarisation beyond it. The motion and its forces are only those within the cell. An atom moves by 1.5 Å or more, so that distance is too long if a like site lies nearer. By the forces that set off that motion, the phonons' mean energy is 47 meV, and so the Huang–Rhys factor is 57. That makes the band 0.84 eV wide at half its height in the cold, and 0.99 eV at 300 K. The two states' parabolas cross 0.28 eV up, which is the classical barrier to capture without light. Any error in HSE06's gap passes into these energies. This capture is at the level (0/−1), 4.46 eV above the valence-band top and 3.78 eV below the conduction-band bottom. That isn't among the levels above, since the state at a charge of 0 misses being stable by 0.25 eV where it comes nearest. In that state, with one unpaired electron and 93% of the atoms' spin on two O and one S, it has 1 O at 0.98 Å. One pair of parabolas doesn't describe so long a move, so the phonons' energy, the Huang–Rhys factor and the barrier can't be trusted. The hole is taken from its band's edge, though by this method it first traps itself in this crystal, by 1.14 eV, which would lower the zero-phonon line by as much. In our tests in GaN, this method's emission peaks were 0.15 to 0.9 eV too low.", "H₂ and O₂ are taken as no richer than at 1000 K and 1 bar, and all else is at 0 K. Steam and hydrogen's other gaseous compounds are counted only as solids at 0 K, so in a crystal that hydrogen reduces easily the true formation energy is higher. With the Fermi level less than 2.03 eV above the valence-band top, or less than 0.83 eV below the conduction-band bottom, its energy is below zero, so it would form until it had pushed the Fermi level back."]}, "run_times": {"this_property": ["Our DFT code, r²SCAN single point (24 atoms, 36 k-points): 21 s on 4 vCPUs (Intel Xeon).", "Our DFT code, HSE06 single point (24 atoms, 20 k-points): 26 s on 16 vCPUs (AMD EPYC).", "Our DFT code, r²SCAN single point with band energies (24 atoms, 72 k-points, bands at 4 k-points): 4 s on 16 vCPUs (AMD EPYC).", "Our DFT code, r²SCAN DFPT Γ-point phonons, permittivity and Born charges with their ground state (24 atoms, 36 k-points, further k-points of its own for the field's response): 44 s on 16 vCPUs (AMD EPYC).", "pydefect, finite-size charge corrections, 13 runs: 3 to 4 s each on 4 vCPUs (Intel Xeon), summing to 43 s.", "Its runs, timed or not, include those on the perfect crystal, and any on an element, but not those behind its hull of competing phases."]}}